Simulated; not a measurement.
{"formula": "K3Pb2NpTe6", "space_group": "C2/m", "property": "magnetic ground state among collinear orders", "method": {"name": "r²SCAN+rVV10", "program": "dft", "known_error": "On compounds of Ce, Yb and the actinides in our tests, it told rightly whether a magnet has a net moment or is an antiferromagnet in 29 of 41, and gave moments to 30 of 43 that have no magnetic order."}, "notes": ["The moments are spins alone, and a site's is that within a sphere whose radius is about 0.4 of its atom's shortest bond.", "A label such as Te1 counts that element's sites, in the structure's order.", "The values with spin–orbit coupling rest on a further run, with no atom moved and the spins started along c. All the others leave it out. A small change in an actinide's spin doesn't show that the coupling matters little.", "A partly filled 5f shell has several states in r²SCAN, and a calculation can end in one that is up to 0.1 eV per atom above the lowest, with another gap and another ranking of the magnetic orders. In our tests, r²SCAN's volumes for metals with moments on uranium, plutonium or americium ran from 6% too small to 15% too large.", "The moments on neptunium are the spins alone, without the orbital moment, which opposes the spin and is usually as large or larger. The real moments on neptunium, and their order, may be quite different, and in many such metals they vanish.", "r²SCAN+rVV10 can give a metal moments that are too large, or that the real one lacks, and can choose the wrong order."], "caution": "Some of these results are doubtful; see the notes after them.", "structure": {"cell": {"a": 7.926, "b": 13.705, "c": 8.515, "beta": 108.04}, "sites": [["K", "2a", 0, 0, 0], ["K", "4g", 0, 0.3258, 0], ["Pb", "4h", 0, 0.1653, 0.5], ["Np", "2d", 0, 0.5, 0.5], ["Te", "4i", 0.2562, 0, 0.7166], ["Te", "8j", 0.2294, 0.3412, 0.7137]], "relaxed_in": "r²SCAN+rVV10", "starting_structure": "a calculated one from the Alexandria database"}, "values": {"magnetic_order": "antiferromagnetic", "kind_of_order_is_decided_in_this_method": false, "net_moment_μB_per_formula_unit": 0.0, "site_moments_μB": {"Np": [3.24, -3.24], "Te1": [0.1, -0.1], "Te2": [0.09, -0.09]}, "with_spin_orbit": {"sizes_of_spin_moments_μB": {"Np": 3.05}}, "without_it_on_the_same_k_points": {"sizes_of_spin_moments_μB": {"Np": 3.24}}, "list_of_orders": [{"order": "the ground state's order (spins opposed in none of the Np–Np pairs at 7.98 Å and all at 8.40 Å)", "energy_meV_per_magnetic_atom": -1.4}, {"order": "parallel spins", "energy_meV_per_magnetic_atom": 0}, {"order": "spins opposed in all of the Np–Np pairs at 7.98 Å and none at 8.40 Å", "energy_meV_per_magnetic_atom": 3.6}, {"order": "spins opposed in all of the Np–Np pairs at 7.98 Å and all at 8.40 Å", "energy_meV_per_magnetic_atom": 5.0}]}, "ground_state": {"method": "r²SCAN+rVV10", "program": "dft", "energy_above_hull_meV_per_atom": 35}, "notes_on_the_results": {"notes": ["By their coarse meshes of k-points, the list's energies can be several meV off.", "The magnetic order is undecided, since the lowest states are too close to rank with confidence. One of them has a net moment of 2.5 μB per formula unit, and the values are for another. Spins are parallel out to 7.92 Å, and opposed in all of the Np–Np pairs at 8.52 Å and in all at 9.67 Å. The spins form alternating (001) layers, 8.1 Å apart. With its spins parallel, the net moment is 2.48 μB per formula unit, which counts the spin outside the spheres too.", "This is the lowest state found from six collinear starts. The list's distances and energies, per Np, are from rougher runs with fewer k-points, on the structure to which parallel spins first relaxed. With the two compared states relaxed and with the full k-points, this state lies 0.6 meV per Np below parallel spins. The list leaves out further states, from +7.0 up.", "The ground state's Fermi level lies about 0.3 eV below a gap of about 0.7 eV, with 2 holes between them for every 24 atoms. DFT can miss strong correlation in the 5f bands of neptunium, so the real states at the Fermi level may be quite different."]}}